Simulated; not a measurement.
{"formula": "InSb", "space_group": "F-43m", "property": "the band gap as a Kohn–Sham gap plus an explicit derivative discontinuity", "method": {"name": "the GLLB-SC potential, starting from the crystal as relaxed in r²SCAN+rVV10", "program": "GPAW 26.7.0", "run_in": "GLLB-SC", "in_general": "Kuisma and colleagues' potential (2010) models exact exchange, and jumps when an electron is added. It runs self-consistently on the ground state's structure, in any antiferromagnetic order, without spin–orbit coupling. Against measured gaps (Tran and Blaha's list, 2017), at measured cells, ours err by 0.35 eV without bias for 29 common s–p semiconductors. They average 0.8 eV too high for 19 wide-gap insulators, and 0.9 too low for four copper(I) compounds. GPAW gives the levels and the discontinuity, and our own scripts find the band edges. Any check in JDFTx uses pseudopotentials from an atomic solver of our own, since it can't read GPAW's files."}, "structure": {"cell": {"a": 6.522}, "sites": [["In", "4a", 0, 0, 0], ["Sb", "4c", 0.25, 0.25, 0.25]], "relaxed_in": "r²SCAN+rVV10", "starting_structure": "a measured one from the Crystallography Open Database"}, "values": {"band_gap_in_GLLB-SC_in_eV": 0, "excess_of_the_least_direct_gap_over_the_band_gap_in_GLLB-SC_in_eV": null}, "notes_on_the_results": {"notes": ["Band gap in GLLB-SC, by GPAW, on the structure that r²SCAN+rVV10 gave: none, or under 0.05 eV, as the valence and conduction bands touch or nearly do. Both edges are at Γ. The bands cross or nearly do, for instance at Γ.", "The Kohn–Sham levels lie 0.00 eV apart, and the derivative discontinuity raises the empty ones by 0.00 eV.", "Band gap in r²SCAN+rVV10 itself, by our DFT code in the ground state: 0.11 eV, direct, at Γ."]}, "run_times": {"this_calculation": ["GPAW, GLLB-SC ground state and band-edge search (2 atoms, 7×7×7 k-mesh): 59 s on 16 vCPUs (AMD EPYC)."]}}